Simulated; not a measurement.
{"formula": "NbFe9Al2", "space_group": "P4/mmm", "property": "optical response and colour of a metal", "method": {"name": "r²SCAN", "program": "dft", "known_error": "In our tests on 21 metals, its reflectance near 633 nm missed the measured one by 4 percentage points in the median, but by 19 to 28 in copper, TiN and AuAl₂, and in an earlier test by 38 in VN."}, "notes": ["The spectrum is that of independent particles, without local fields or spin–orbit coupling. The free electrons' damping isn't calculated, but taken as 0.1 eV. The transitions between bands are smeared by 0.1 eV, and their lifetimes, which would smooth peaks and dips, are left out.", "A reflectance is a flat surface's at normal incidence, and the colour is that of its mirror reflection in daylight. They and ε are means over polarisations. The film is free-standing and has that mean ε, and the sunlight is AM1.5G. The sphere is far smaller than the wavelength, and a value for a range is a mean over photon energy.", "These are the figures of the magnetic order that is given, and can change much with that order. The plasma energy and colour can be far off if the moments are false.", "The lowest plasmon is taken as the first energy at which ε₁ rises through zero with an ε₂ under 2, or under 5 if that zero is sharp. The strongest peak of energy loss can lie far higher. Over 8 eV ε₁ often grazes zero, so the plasmon can be many eV wide, and another zero could have counted. Its energy hasn't been tested against measurement.", "The remaining notes are on the crystal's structure and ground state.", "r²SCAN puts the magnetic metals Cr, Fe and Co too low in energy beside many of their compounds, so one that has been made can seem unstable, most of all where that element is among its competing phases.", "r²SCAN can give a metal moments that are too large, or that the real one lacks, and can choose the wrong order."], "structure": {"cell": {"a": 3.596, "c": 11.474}, "sites": [["Nb", "1a", 0, 0, 0], ["Fe", "1c", 0.5, 0.5, 0], ["Fe", "2e", 0, 0.5, 0.5], ["Fe", "2h", 0.5, 0.5, 0.3407], ["Fe", "4i", 0, 0.5, 0.1786], ["Al", "2g", 0, 0, 0.339]], "relaxed_in": "r²SCAN", "starting_structure": "a guess, made by putting other elements into another crystal's structure, and relaxing or resizing it with learned potentials"}, "values": {"unscreened_plasma_energy_of_free_electrons_eV": 2.99, "least_unscreened_plasma_energy_over_polarisations_eV": 2.4, "polarisation_of_plasmon_and_onset": "across c", "lowest_plasmon_eV": 19.37, "interband_onset_eV": null, "reflectance_percent": {"450 nm": 57, "550 nm": 61, "633 nm": 63, "650 nm": 63}, "permittivity_at_633_nm": {"ε1": -4.1, "ε2": 33}, "interband_ε2": {"0.5 eV": 64, "0.75 eV": 59, "1 eV": 49, "1.25 eV": 46, "1.5 eV": 41, "2 eV": 32, "3 eV": 17, "5 eV": 7.4}, "plasmonic_quality_−ε1/ε2_at_633_nm": 0.13, "colour_CIELAB": {"L*": 83, "a*": 1, "b*": 4, "C*": 5}, "sunlight_absorbed_by_an_opaque_piece_percent": 38, "daylight_through_a_10_nm_film_percent": 17, "width_of_hyperbolic_range_eV": 0.0, "absorption_of_a_small_sphere_in_water_um2_per_um3": {"400 to 700 nm": 12, "700 to 1350 nm": 3.3}, "mean_interband_ε2_from_800_to_2500_nm": 51}, "ground_state": {"method": "r²SCAN", "program": "dft", "energy_above_hull_meV_per_atom": 93, "magnetic_order": "ferrimagnetic"}, "notes_on_the_results": {"notes": ["The free electrons' plasma energy is 2.99 eV (3.2 across c and 2.4 along c). The plasmon is given for light polarised across c, where the crystal conducts best. That polarisation's ε₁ first rises through zero at 0.39 eV, but with an ε₂ of 70 that is too damped to count as a plasmon. The lowest zero that is sharp, or has little loss, is the plasmon at 19.37 eV.", "For light polarised across c, the ε₂ of the transitions between bands is already over 1 at 0.3 eV, the lowest energy that is looked at, so no onset is given. A clear window, in which it stays under 1 just above the plasmon, is looked for only where the plasmon lies under 5 eV.", "The absorption of a small sphere of it in water has no strong, clear peak between 0.5 and 5 eV, but rises to 71 μm² per μm³ by 5 eV. The sphere's plasmon needs ε₁ near −3.5 and a small ε₂.", "From 1.25 eV to 1.55 eV, ε₁ is negative for one polarisation and positive for another, and that is the widest of several such stretches. But to count as hyperbolic it has to be larger in size than ε₂ in both, and no such range is 0.05 eV wide. Within that stretch it comes nearest at 1.42 eV, where ε is 5.2 + 49i across c and −3.6 + 38i along c."]}, "run_times": {"this_property": ["r²SCAN single point with independent-particle optics (12 atoms, 588 k-points, 147-point k-mesh for the optics, 193 bands, k·p interpolation between the k-points, spin-polarised): 70 s on 16 vCPUs (Intel Xeon)."]}}